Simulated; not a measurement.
{"formula": "La3FeO6", "space_group": "Cmc2_1", "property": "piezoelectric response", "method": {"name": "r²SCAN+U (U = 2.5 eV on Fe), from the Berry phases and stresses of strained cells, the Born charges and the vibrations at Γ, at 0 K, with those charges from Berry phases, and with the electronic permittivity in HSE06, in its magnetic order", "program": "dft", "known_error": "In our tests of r²SCAN on three crystals like wurtzite, d₃₃ was 2 to 20% from the measured one, and a soft crystal's coefficients, or those whose electrons' and atoms' parts largely cancel, can be much further off; none of those tests was on a magnet."}, "notes": ["Perturbation theory here doesn't take r²SCAN with spin, so the electronic permittivity, on which k² and g rest in part, is HSE06's. In our tests HSE06's electronic permittivity was 5% below the measured one in MnO, and 7 to 25% below PBEsol+U's in four oxides.", "The coefficients are the independent ones of one domain, in Voigt's notation, with x along a and y in the plane of a and b. e is for a held strain, and d for a free crystal.", "The remaining notes are on the crystal's structure and ground state.", "In our tests on oxides, the gap in r²SCAN with a U missed measured ones by 0.5 eV on average, and was about as often too wide as too narrow.", "r²SCAN+U can choose the wrong magnetic order, or give one to a crystal that really has none."], "structure": {"cell": {"a": 9.403, "b": 11.831, "c": 5.713}, "sites": [["La", "4a", 0, 0.1053, 0], ["La", "8b", 0.1937, 0.393, 0.0375], ["Fe", "4a", 0, 0.3083, 0.573], ["O", "4a", 0, 0.2855, 0.2449], ["O", "4a", 0, 0.455, 0.7059], ["O", "8b", 0.1521, 0.2397, 0.7397], ["O", "8b", 0.1594, 0.0116, 0.2713]], "relaxed_in": "r²SCAN+U (U = 2.5 eV on Fe)", "starting_structure": "a calculated one from the Materials Project"}, "values": {"largest_longitudinal_e_C_per_m2": 0.09, "largest_longitudinal_d_pC_per_N": 1.7, "largest_shear_d_pC_per_N": 4.5, "size_of_hydrostatic_d_pC_per_N": 1.6, "largest_longitudinal_g_mV_m_per_N": 11.0, "largest_thickness_coupling_k2_percent": 0.0, "largest_shear_thickness_coupling_k2_percent": 0.5, "largest_clamped_film_e31f_C_per_m2": 0.33, "largest_harvesting_figure_GPa": 0.7, "e_C_per_m2": {"e15": 0.18, "e24": 0.05, "e31": -0.18, "e32": -0.33, "e33": -0.01}, "d_pC_per_N": {"d15": 4.5, "d24": 1.2, "d31": -0.6, "d32": -2.0, "d33": 1.0}, "elastic_constants_GPa": {"C11": 190, "C12": 75.4, "C13": 88.1, "C22": 190, "C23": 89.2, "C33": 232, "C44": 44.4, "C55": 39.5, "C66": 36.1}}, "ground_state": {"method": "r²SCAN+U", "program": "dft", "energy_above_hull_meV_per_atom": 10, "magnetic_order": "ferromagnetic"}, "notes_on_the_results": {"notes": ["The longitudinal e is largest in size along (x, y, z) = (0.00, 0.81, 0.58), at −0.09 C/m². Of that, −0.14 comes from the electrons with the atoms held, and +0.05 from the atoms' shifts, to which the vibration at 296 cm⁻¹ (89% O, by kinetic energy) gives +0.13.", "A plate's most nearly longitudinal thickness vibration has a coupling k² of under 0.1%, however the plate is cut. A shear thickness vibration's k² is up to 0.5%, with the normal along a. Its motion is along (x, y, z) = (0.00, 0.00, 1.00), with an e of 0.18 C/m² in size and a stiffness at zero field of 39.5 GPa. The static permittivity along that normal is 18.0.", "In a film that its substrate holds in the plane, the transverse coefficient e₃₁,f, which is the charge on its faces for a stretch in the plane, is up to 0.33 C/m² in size, with the film's normal along c. With that normal, e₃₁,f is −0.33 C/m² for a stretch along (x, y, z) = (0.00, 1.00, 0.00), against −0.18 for one across that. Of the −0.33, −0.30 comes from the electrons with the atoms held, and −0.03 from the atoms' shifts. The harvesting figure e₃₁,f²/ε is up to 0.7 GPa, with the normal along c, where the film's relative permittivity is 16.8.", "In size, the largest longitudinal d is 1.7 pC/N, along (x, y, z) = (0.75, 0.00, 0.67). The largest voltage coefficient g of a plate with electrodes on its faces, which is d over the free crystal's permittivity, both along its normal, is 11.0 mV m/N, along (x, y, z) = (0.73, 0.00, 0.68). The largest shear coefficient of any cut is 4.5 pC/N in size, with the field along a, and the shear in a plane that contains the field. The hydrostatic coefficient, which is the polarisation that an equal pressure on all sides gives, is 1.6 pC/N in size. For a field along the polar axis, in whichever sense gives the larger result, the least of the three principal strain coefficients is −1.0 pC/N.", "For comparison, the crystal was relaxed again and calculated wholly in PBEsol, with a U of 3.5 eV on Fe. Its volume there is 2.5% smaller. That gives a largest longitudinal e of 0.09 C/m² and d of 1.6 pC/N. That relaxation, and any run in PBEsol with phonons or Berry phases, count in this record's times, but not in its values."]}, "run_times": {"this_property": ["r²SCAN+U finite-difference Γ-point phonons with their ground state (20 atoms, 32 k-points, spin-polarised): 9.1 min on 16 vCPUs (AMD EPYC).", "r²SCAN+U single point with Berry-phase polarisation, 9 runs (20 atoms, 36 k-points, spin-polarised): 2.2 to 3.3 min each on 4 vCPUs, summing to 22 min.", "r²SCAN+U single point with Berry-phase polarisation, 33 runs (20 atoms, spin-polarised): from 47 s (36 k-points) to 2.1 min (80 k-points) on 16 vCPUs (AMD EPYC), summing to 40 min.", "HSE06 single point (20 atoms, 8 k-points, spin-polarised): 46 s on 16 vCPUs (AMD EPYC).", "HSE06 DFPT permittivity and Born charges with their ground state (20 atoms, 8 k-points, spin-polarised): 13 min on 16 vCPUs (AMD EPYC).", "PBEsol+U single point, 2 runs (20 atoms, spin-polarised): 24 s (32 k-points) and 59 s (120 k-points) on 4 vCPUs (AMD EPYC).", "PBEsol+U relaxation (20 atoms, 32 k-points, spin-polarised, 6 steps): 13 s on 16 vCPUs (AMD EPYC).", "PBEsol+U single point with band energies, 3 runs (20 atoms, 120 k-points, spin-polarised): from 18 s (bands at 6 k-points) to 38 s (bands at 58 k-points) on 16 vCPUs (AMD EPYC), summing to 88 s.", "PBEsol+U DFPT Γ-point phonons, permittivity and Born charges with their ground state (20 atoms, 32 k-points, 128-point k-mesh for the field's response in a reduced basis, spin-polarised): 14 min on 16 vCPUs (AMD EPYC).", "PBEsol+U single point with Berry-phase polarisation (20 atoms, 80 k-points, spin-polarised): 3.5 min on 4 vCPUs (Intel Xeon).", "PBEsol+U single point with Berry-phase polarisation, 6 runs (20 atoms, 80 k-points, spin-polarised): 62 to 71 s each on 16 vCPUs (AMD EPYC), summing to 6.5 min.", "Together these used 24 vCPU-hours."]}}